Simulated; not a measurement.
{"formula": "Li3ScBr6", "space_group": "C2", "property": "relaxed structure and formation energy", "method": {"name": "r²SCAN+rVV10", "program": "dft"}, "notes": ["A learned potential took the relaxation's first steps, and DFT finished it. No distortion of lower symmetry was looked for, except any that an order of spins or orbitals brings, so the crystal may be unstable against one.", "The hull is built from a list of measured and predicted phases of these elements, in the same method. Most of those were relaxed by a learned potential and then loosely by DFT, which in a few left the potential's cell as it was.", "In our tests the cohesive energies of 22 transition metals missed by 0.4 eV per atom on average, and a compound carries its elements' errors in proportion.", "A label such as Li1 counts that element's sites, in the structure's order.", "The formation energy is relative to bcc Li, hcp Sc (ferromagnetic in r²SCAN+rVV10, unlike the real metal; the moments lower that metal by about 40 meV per Sc atom) and solid Br₂.", "The gap of a halide in r²SCAN+rVV10 is typically 25 to 35% too narrow, by our tests."], "values": {"formation_energy_eV_per_atom": -1.82, "energy_above_hull_meV_per_atom": 3, "cohesive_energy_eV_per_atom": 3.62, "band_gap_eV": 3.57, "gap_is_direct": true, "least_direct_gap_eV": 3.57, "density_g_per_cm3": 3.74, "volume_Å3_per_atom": 24.24, "magnetic_order": "none", "dimensions_of_bonding": 3, "is_polar": true, "nearest_neighbours_Å": {"Sc–Br": 2.65, "Li–Br": 2.67}, "neighbours": {"Li1, Li2 and Li3": "6 Br at 2.67 to 2.82 Å [LiBr₆ octahedron, angles 86 to 94°]", "Sc": "6 Br at 2.65 Å [ScBr₆ octahedron]", "Br1, Br2 and Br3": "1 Sc at 2.65 Å and 3 Li at 2.67 to 2.82 Å"}, "shortest_distances_of_other_pairs_Å": {"Li–Sc": 3.8, "Li–Li": 3.83}, "lowest_mixture_of_other_formulas": [{"formula": "LiBr", "space_group": "Fm-3m", "share_of_atoms": 0.6, "formation_energy_eV_per_atom": -1.736, "structure_is_from": "the Materials Project"}, {"formula": "ScBr3", "space_group": "R-3", "share_of_atoms": 0.4, "formation_energy_eV_per_atom": -1.954, "structure_is_by_analogy": true}], "energy_above_that_mixture_meV_per_atom": 3}, "structure": {"cell": {"a": 6.688, "b": 11.506, "c": 6.684, "beta": 109.54}, "sites": [["Li", "2a", 0, 0, 0], ["Li", "2a", 0, 0.3384, 0], ["Li", "2b", 0, 0.5076, 0.5], ["Sc", "2a", 0, 0.67, 0], ["Br", "4c", 0.2375, 0.5064, 0.2472], ["Br", "4c", 0.245, 0.8336, 0.2387], ["Br", "4c", 0.246, 0.6658, 0.7618]], "relaxed_in": "r²SCAN+rVV10", "before_relaxation": {"source": "a calculated one, made by putting other elements into a structure from the Materials Project or the Crystallography Open Database and relaxing it with the learned potential PET-OMat", "space_group": "C2", "cell": {"a": 6.837, "b": 11.717, "c": 6.87, "beta": 109}, "sites": [["Li", "2a", 0, 0, 0], ["Li", "2a", 0, 0.3462, 0], ["Li", "2b", 0, 0.5259, 0.5], ["Sc", "2a", 0, 0.6737, 0], ["Br", "4c", 0.227, 0.5111, 0.2448], ["Br", "4c", 0.2406, 0.836, 0.2282], ["Br", "4c", 0.2484, 0.6665, 0.7699]]}}, "notes_on_the_results": {"notes": ["Through their 6 Br, Li1 and Li2 each share edges with 5 Li and 3 Sc, and corners with 2 Li (Li–Br–Li 175 to 177°). Through its 6 Br, Li3 shares edges with 4 Li and 2 Sc, and corners with 4 Li (Li–Br–Li 175 to 177°) and 2 Sc. Through its 6 Br, Sc shares edges with 8 Li, and corners with 2 Li.", "Another structure of this formula, one built by analogy with a form of Na₃ScBr₆, in space group P-31c, lies 10 meV per atom above the crystal.", "No moments survive from a start with parallel spins.", "The band gap is direct, at the zone-boundary point k = (0, 1, 0). The valence bands are as high at Γ, to within 0.01 eV. The conduction bands are as low at the zone-boundary point k = (0.5, 0.5, −0.5), to within 0.01 eV. Here k is in the reciprocal axes of the conventional cell."], "on_the_method": {"known_error": "On compounds with a large volume per atom in our tests, it missed measured formation enthalpies by 0.06 eV per atom and volumes by 1.7% on average. Its competing phases and elements may have used any of our builds. Put on one zero, their energies agreed within 0.13 meV per atom in nine of ten, but about one magnetic run in fifty ended in another state."}}, "run_times": {"relaxation_and_ground_state": ["The learned potential PET-MAD, first guess at the structure, which DFT may not use (10 atoms): 18 s on 4 vCPUs (AMD EPYC).", "r²SCAN+rVV10 single point, 2 runs (10 atoms): 12 s (180 k-points) and 17 s (36 k-points, spin-polarised) on 4 vCPUs (Intel Xeon 6975P-C).", "r²SCAN+rVV10 relaxation (10 atoms, 36 k-points, 5 steps): 17 s on 4 vCPUs (AMD EPYC).", "r²SCAN+rVV10 single point with band energies, 3 runs (10 atoms, 36 k-points): from 18 s (bands at 88 k-points) to 25 s (bands at 35 k-points) on 4 vCPUs (Intel Xeon), summing to 63 s.", "Together these used 8.5 vCPU-minutes."]}}